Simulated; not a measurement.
{"formula": "Cr3CAs", "space_group": "Cmcm", "property": "phonon-limited electrical resistivity", "method": {"name": "An attempt at harmonic phonons and their coupling to each spin's electrons by linear response in PBEsol, without spin–orbit coupling", "program": "dft", "known_error": "It leaves out magnons and disorder of the spins, and in our tests it gave 0.24 to 0.79 times the measured resistivities of seven magnets that are ordered at 300 K, and Fe's current a polarisation of 21%, against 77% measured in a film (arXiv:2412.20531)."}, "notes": ["It's in PBEsol since we don't run r²SCAN's linear response on magnets.", "The remaining notes are on the crystal's structure and ground state.", "r²SCAN puts the magnetic metals Cr, Fe and Co too low in energy beside many of their compounds, so one that has been made can seem unstable, most of all where that element is among its competing phases.", "r²SCAN can give a metal moments that are too large, or that the real one lacks, and can choose the wrong order.", "r²SCAN's large moments on Cr made several metals' volumes over 5% too large in our tests."], "caution": "Some of these results are doubtful; see the notes after them.", "values": {"resistivity_300K_microohm_cm": null}, "structure": {"cell": {"a": 3.228, "b": 10.407, "c": 7.49}, "sites": [["Cr", "4c", 0, 0.0579, 0.25], ["Cr", "8f", 0, 0.3804, 0.0621], ["C", "4a", 0, 0, 0], ["As", "4c", 0, 0.7413, 0.25]], "relaxed_in": "r²SCAN", "starting_structure": "a calculated one from the Materials Project"}, "ground_state": {"method": "r²SCAN", "program": "dft", "energy_above_hull_meV_per_atom": 57, "magnetic_order": "ferrimagnetic"}, "notes_on_the_results": {"notes": ["No value is given. PBEsol loses or turns 93% of its moments, so the response would be of another state than the ground state's. Either state may be the real one.", "In PBEsol it has an imaginary harmonic phonon, of 23.9i meV at q = (0.33, 1, 0) in the reciprocal axes of the cell that is given. In this magnetic order the crystal may distort, or be held by its atoms' own motion, or the functional may be wrong. In that phonon, Cr has 97% of the atoms' mean square displacement. That displacement is 98% along a. Of the mean square motion between Cr and its nearest neighbours (C), 1% is along the bonds and the rest across them. The run stops at the first phonon past about 2.5i meV, so any that it hadn't reached may be more strongly imaginary.", "The run wasn't on the structure given, but on the one to which it relaxes again in PBEsol.", "The remaining notes are on the crystal's structure and ground state.", "In its magnetic order, a distortion shifts atoms by up to 0.03 Å, which is averaged out in the structure that is given."]}, "run_times": {"this_property": ["PBEsol single point, 2 runs (10 atoms, spin-polarised): 14 s (80 k-points) and 36 s (864 k-points) on 4 vCPUs (AMD EPYC).", "PBEsol relaxation, 2 runs (10 atoms, spin-polarised): 13 s (432 k-points, 5 steps) and 30 s (288 k-points, 9 steps) on 16 vCPUs (AMD EPYC).", "PBEsol DFPT electron–phonon coupling with its ground state and Boltzmann resistivity, stopped early after an imaginary phonon (10 atoms, 324 k-points, 12-point q-mesh, spin-polarised): 5.8 min on 60 vCPUs (AMD EPYC).", "Together these used 6.0 vCPU-hours."]}}